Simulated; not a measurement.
{"series": "Guests making the same hops into vacancies of amorphous Ti₃₈B₂₅N₃₇, in which only the guest changes", "guest": "Sn", "host": "amorphous Ti₃₈B₂₅N₃₇", "what": "One Sn atom on a site of Ti, hopping into a vacancy of that site's element beside it. A real glass needn't diffuse by vacancies, which can close up, above all when it's warm.", "method": "Plane-wave PAW DFT in our DFT code, in neutral cells at the host's own lattice, with a Gaussian smearing of 0.1 eV and no vibrational terms. r²SCAN relaxed the atoms to about 0.025 eV/Å, and ran climbing-image elastic bands to 0.06, at the one k-point (¼, ¼, ¼) and without the program's default test that a top has only one unstable direction. Its energies are single points with a search for lower electronic states, on a shifted 2×2×2 mesh, with a smooth cutoff centred on 510 eV, and are extrapolated to no smearing. PBEsol and RPBE have the same structures, scaled to the host's volume in that functional, with no relaxation or search of their own, so a very low barrier can come out negative. They start from r²SCAN's state, or for a foreign guest from V to Ni afresh, with a moment on it.", "search": "The learned potential PET-MAD-S 1.6 tried 24 random vacancies, each with up to three of its nearest like atoms. 24 stayed open at both ends of a hop with a barrier, and each took its easiest such hop. r²SCAN ran 12 of them for the host's own atom, and these are among those that it confirmed. So they aren't a fair sample of all its sites, and probably favour that atom over a guest. A guest starts from that atom's band. The potential also relaxed three bowed paths for it, and r²SCAN ran the lowest that went another way, if that was about as low. Other neighbours' hops, and the vacancy's way back round the guest, weren't tried.", "definitions": "The substitution energy is that of exchanging a host atom for the guest, with both elements as reservoirs. It and the binding count from any lower state to which the host relaxed once its atom was put back (host_settled_by_eV). A vacancy's formation energy is against its own element too. The binding is positive where the guest makes the vacancy cheaper to form. The barrier is the path's top over its start. The activation over the host's own atom is the guest's barrier, less that atom's on the same hop and less the binding. An element's reference is its crystal, relaxed in each functional: white (β) Sn; hexagonal close-packed Ti. A rate is (kT/h) exp(−barrier/kT), with that prefactor assumed, for a guest that is already at the start. It ignores the hop back, and so is no rate of diffusion. Neighbours lie within 0.45 Å of the sum of the two covalent radii. Charges and volumes are Bader's, and are null where the program warned of unstable basins at or beside the guest, and for Be, whose charges proved erratic. Moments are Hirshfeld's, and in a host that is otherwise no magnet a small one on the cell alone may be an artefact. atoms_near lists those within 3.6 Å of the guest, by their x, y and z from it in Å. band is at the one k-point, and gives each image's distance of the guest from its start in Å, and its energy in eV. Of the other bands, an unfinished one was usually stopped as too high, so its top is no saddle, and one to no well ends under 0.05 eV below its top. band's_warnings are the program's own codes. estimated_change_at_a_relaxed_volume_eV comes from the pressures and the bulk modulus, and isn't included in any value.", "lab_check": "This sort of host hasn't been checked. In metallic glasses, changes between guests in the main method's mean activation over the host's own atom missed those in measured activation energies of diffusion by 105% of their size.", "known_errors": "Sites differ, and one guest's barriers in one host scatter by a median 60% of their mean. A missed path leaves a barrier too high. Twice as many bowed paths from another seed moved 48 barriers by a mean of 0.000 eV (0.0% of their mean size). Going from the one k-point to the mesh moved 1309 barriers of voids and vacancies by a mean of 0.05 eV (5% of their mean size), and a 3×3×3 mesh then moved 16 voids' barriers by a mean of 0.02 eV (1% of their mean size). VASP's r²SCAN, on the same structures, differed from 23 barriers by a mean of 0.005 eV (0.5% of their mean size). The test of a top's order left 13 voids' barriers unchanged, 12 of them in metallic glasses. Three more, in trial cells of nitrides, gave no comparison, as the repeat found a lower start. No larger cell was tried.", "the_host": {"cells": "3 periodic cells with no surface, chosen from four or five for a low energy and no strong Bragg peak, though so small a cell can be partly ordered or demixed. Learned potentials quenched them from the melt (NEP89, under 1 GPa, at about 7 and 8 K/ps; PET-MAD-S 1.6 at about 300 K/ps), with springs to keep hot anions from pairing. The learned PET-MAD-S 1.6 annealed each briefly and kept whichever of 400 or more local disturbances, swaps of unlike atoms among them, lowered it, and r²SCAN relaxed it to about zero stress. Such a glass can still settle further, and a deposited film can be more porous, less pure or crystalline.", "atoms_in_a_cell": {"B": 30, "N": 45, "Ti": 45}, "in_r²SCAN_without_spin": {"density_g_cm3": 4.27, "one_cell's_rough_bulk_modulus_GPa": 180, "states_at_the_Fermi_level_per_eV_and_atom": 0.31, "mean_Bader_charges_e": {"B": 0.27, "N": -1.88, "Ti": 1.7}}}, "over_the_hops": {"on_Ti_sites": {"substitution_energy_eV": {"count": 4, "mean": {"r²SCAN": 4.77, "PBEsol": 4.62, "RPBE": 4.46}, "r²SCAN's_range": [3.94, 5.5], "r²SCAN's_standard_error": 0.37, "methods'_agreement_beyond_0.05_eV": {"on_each_member's_sign": {"agree": 4, "disagree": 0}, "on_each_pair's_order": {"agree": 6, "disagree": 0}}}, "activation_over_the_host's_own_atom_eV": {"count": 4, "mean": {"r²SCAN": -1.25, "PBEsol": -1.27, "RPBE": -1.19}, "r²SCAN's_range": [-1.71, -0.9], "r²SCAN's_standard_error": 0.19, "methods'_agreement_beyond_0.05_eV": {"on_each_member's_sign": {"agree": 4, "disagree": 0}, "on_each_pair's_order": {"agree": 5, "disagree": 0, "too_close_to_tell": 1}}}}}, "hops": [{"hop": 1, "cell": 1, "between_sites_of": "Ti", "substitution_energy_eV": {"r²SCAN": 3.94, "PBEsol": 3.76, "RPBE": 3.8}, "activation_over_the_host's_own_atom_eV": {"r²SCAN": -1.71, "PBEsol": -1.63, "RPBE": -1.5}, "barrier_of_the_host's_own_atom_eV": {"r²SCAN": 1.59, "PBEsol": 1.57, "RPBE": 1.51}, "vacancy's_formation_energy_with_no_guest_eV": {"PBEsol": 3.95, "RPBE": 3.15}, "in_r²SCAN": {"with_no_vacancy": {"distance_from_the_site_Å": 0.7, "neighbours": {"B": {"count": 1, "shortest_Å": 2.67, "mean_Å": 2.67}, "N": {"count": 2, "shortest_Å": 2.15, "mean_Å": 2.19}, "Ti": {"count": 7, "shortest_Å": 2.67, "mean_Å": 3.04}}, "charge_e": 0.51, "volume_Å³": 21.7, "moment_μB": 0.0}, "at_the_start": {"neighbours": {"N": {"count": 3, "shortest_Å": 2.16, "mean_Å": 2.3}, "Ti": {"count": 5, "shortest_Å": 2.75, "mean_Å": 2.92}}, "charge_e": 0.62, "volume_Å³": 21.8, "moment_μB": 0.0, "atoms_near": "N -1.45 1.57 0.32; N -1.88 -1.32 0.15; N 1.62 1.83 -0.09; B -0.08 -0.60 -2.64; Ti 1.51 -1.06 2.03; B 2.72 0.80 0.01; Ti -1.02 -2.37 -1.29; Ti 2.02 -1.44 -1.58; Ti -0.04 2.91 -0.75; Ti -2.95 0.22 0.62; N -1.09 2.31 -2.24"}, "at_the_top": {"neighbours": {"B": {"count": 1, "shortest_Å": 2.55, "mean_Å": 2.55}, "N": {"count": 3, "shortest_Å": 2.15, "mean_Å": 2.3}, "Ti": {"count": 5, "shortest_Å": 2.82, "mean_Å": 2.94}}, "charge_e": 0.69, "volume_Å³": 21.3, "moment_μB": 0.0, "atoms_near": "N -1.43 1.54 0.47; N -1.87 -1.34 0.25; N 1.64 1.80 0.03; B -0.05 -0.59 -2.48; Ti 1.52 -1.06 2.12; B 2.75 0.80 0.14; Ti -1.00 -2.43 -1.17; Ti 2.06 -1.46 -1.46; Ti -2.94 0.21 0.73; Ti 0.05 3.05 -0.19; N -1.15 2.36 -2.10; Ti -2.06 0.67 -2.77"}, "moving_most_across_the_top": "Ti, 3.1 Å from the guest", "at_the_end": {"neighbours": {"B": {"count": 1, "shortest_Å": 2.34, "mean_Å": 2.34}, "N": {"count": 2, "shortest_Å": 2.21, "mean_Å": 2.25}, "Ti": {"count": 6, "shortest_Å": 2.85, "mean_Å": 3.14}}, "charge_e": 1.09, "volume_Å³": 18.2, "moment_μB": 0.0}, "jump_Å": 2.49, "neighbours_left_behind": 6, "other_atoms_that_moved_over_1_Å": ["N 1.5", "Ti 1.0"], "band": [[0.0, 0.0], [0.1, 0.16], [0.2, 0.03], [0.3, -0.13], [0.4, -0.1], [1.0, -0.04], [1.6, 0.04], [2.5, 0.0]], "band's_warnings": ["neb_end_point"], "moved_with_spin": false, "rise_in_the_cell's_pressure_from_start_to_top_GPa": -0.15, "estimated_change_at_a_relaxed_volume_eV": {"barrier": 0.0}}, "notes_on_the_results": {"doubts": ["At the end, a host atom lies over 1 Å from its place in the hop of the host's own atom."]}}, {"hop": 2, "cell": 2, "between_sites_of": "Ti", "substitution_energy_eV": {"r²SCAN": 4.34, "PBEsol": 4.17, "RPBE": 3.98}, "activation_over_the_host's_own_atom_eV": {"r²SCAN": -0.96, "PBEsol": -1.09, "RPBE": -1.02}, "barrier_of_the_host's_own_atom_eV": {"r²SCAN": 1.58, "PBEsol": 1.79, "RPBE": 1.52}, "vacancy's_formation_energy_with_no_guest_eV": {"r²SCAN": 2.52, "PBEsol": 2.88, "RPBE": 2.03}, "in_r²SCAN": {"with_no_vacancy": {"distance_from_the_site_Å": 0.7, "neighbours": {"B": {"count": 1, "shortest_Å": 2.47, "mean_Å": 2.47}, "N": {"count": 2, "shortest_Å": 2.13, "mean_Å": 2.27}, "Ti": {"count": 5, "shortest_Å": 2.8, "mean_Å": 3.14}}, "charge_e": 0.86, "volume_Å³": 19.9, "moment_μB": 0.0}, "at_the_start": {"neighbours": {"B": {"count": 2, "shortest_Å": 2.5, "mean_Å": 2.54}, "N": {"count": 2, "shortest_Å": 2.25, "mean_Å": 2.26}, "Ti": {"count": 4, "shortest_Å": 3.04, "mean_Å": 3.2}}, "charge_e": 1.18, "volume_Å³": 19.4, "moment_μB": 0.0, "atoms_near": "N -0.56 1.11 -1.88; N -0.25 -2.02 -0.99; B 0.69 0.49 -2.35; N -1.28 0.64 2.13; B 2.26 1.23 0.05; N 2.56 0.22 1.04; B 2.15 0.79 -1.60; B -0.26 1.66 2.33; B 1.24 2.63 0.24; N 0.16 2.64 1.29; Ti -1.84 -1.12 2.14; Ti 1.74 -0.43 2.63; Ti -1.34 -1.36 -2.60; Ti 1.63 -1.80 -2.29; Ti -1.82 -3.00 0.02; N -3.16 -1.47 0.46; N 0.64 -0.48 -3.44"}, "at_the_top": {"neighbours": {"N": {"count": 2, "shortest_Å": 2.17, "mean_Å": 2.23}, "Ti": {"count": 2, "shortest_Å": 3.1, "mean_Å": 3.15}}, "charge_e": 1.3, "volume_Å³": 19.7, "moment_μB": 0.0, "atoms_near": "N 0.33 0.74 -2.01; N -0.40 -0.07 2.25; N 0.86 2.04 1.35; B 0.54 1.06 2.45; B 1.52 -0.06 -2.28; N 0.58 -2.56 -0.81; B 1.98 2.02 0.33; B 2.85 0.50 0.09; Ti -1.16 -1.80 2.24; Ti -0.54 -2.00 -2.44; N -2.38 -2.06 0.59; N -3.02 0.98 -0.61; N -2.10 -0.73 -2.43; N 3.14 -0.49 1.06; B 3.01 0.17 -1.56; B -2.99 0.27 -1.85; Ti 1.26 2.44 -2.31"}, "moving_most_across_the_top": "the guest", "at_the_end": {"neighbours": {"B": {"count": 1, "shortest_Å": 2.63, "mean_Å": 2.63}, "N": {"count": 5, "shortest_Å": 2.09, "mean_Å": 2.21}, "Ti": {"count": 3, "shortest_Å": 3.2, "mean_Å": 3.26}}, "charge_e": 2.01, "volume_Å³": 13.4, "moment_μB": 0.0}, "jump_Å": 2.52, "neighbours_left_behind": 7, "other_atoms_that_moved_over_1_Å": [], "band": [[0.0, 0.0], [0.4, 0.07], [1.0, 0.19], [1.6, -0.13], [2.2, -0.49], [2.4, -0.54], [2.5, -0.46]], "band's_warnings": ["neb_end_point"], "moved_with_spin": false, "rise_in_the_cell's_pressure_from_start_to_top_GPa": 0.04, "estimated_change_at_a_relaxed_volume_eV": {"barrier": -0.01}}}, {"hop": 3, "cell": 2, "between_sites_of": "Ti", "substitution_energy_eV": {"r²SCAN": 5.3, "PBEsol": 5.16, "RPBE": 4.92}, "activation_over_the_host's_own_atom_eV": {"r²SCAN": -0.9, "PBEsol": -0.99, "RPBE": -0.77}, "barrier_of_the_host's_own_atom_eV": {"r²SCAN": 0.56, "PBEsol": 0.5, "RPBE": 0.58}, "vacancy's_formation_energy_with_no_guest_eV": {"r²SCAN": 2.94, "PBEsol": 3.47, "RPBE": 2.65}, "in_r²SCAN": {"with_no_vacancy": {"distance_from_the_site_Å": 0.2, "neighbours": {"B": {"count": 2, "shortest_Å": 2.35, "mean_Å": 2.47}, "N": {"count": 4, "shortest_Å": 2.27, "mean_Å": 2.34}, "Ti": {"count": 7, "shortest_Å": 2.71, "mean_Å": 3.03}}, "charge_e": 1.03, "volume_Å³": 15.4, "moment_μB": 0.0}, "at_the_start": {"neighbours": {"B": {"count": 3, "shortest_Å": 2.49, "mean_Å": 2.56}, "N": {"count": 2, "shortest_Å": 2.11, "mean_Å": 2.17}, "Ti": {"count": 4, "shortest_Å": 2.79, "mean_Å": 3.01}}, "charge_e": 1.09, "volume_Å³": 17.1, "moment_μB": 0.0, "cell's_moment_μB": 0.7, "atoms_near": "N 1.33 0.34 1.60; N -1.69 -1.25 0.74; B -2.11 -0.02 1.32; B 0.04 2.51 0.26; N 0.97 2.26 -0.89; B 2.52 -0.26 0.84; N 0.62 0.06 -2.60; N 2.52 -1.05 -0.38; Ti -2.58 -0.37 -0.99; Ti 1.41 -1.51 -1.92; N -1.72 0.72 2.47; N -2.20 1.63 -1.46; Ti -2.26 2.08 0.51; N 0.30 -2.89 -1.22; Ti 2.44 2.13 0.77; Ti 1.82 1.61 -2.64"}, "at_the_top": {"neighbours": {"B": {"count": 1, "shortest_Å": 2.48, "mean_Å": 2.48}, "N": {"count": 4, "shortest_Å": 2.02, "mean_Å": 2.12}, "Ti": {"count": 6, "shortest_Å": 2.81, "mean_Å": 3.28}}, "charge_e": 2.03, "volume_Å³": 12.9, "moment_μB": 0.0, "atoms_near": "N -1.96 0.10 0.48; N 0.08 -1.56 -1.36; N 0.88 1.45 1.36; N 2.14 0.09 -0.49; B 2.18 0.98 0.70; N -0.01 1.19 -2.37; N 1.23 -1.44 1.93; Ti 1.44 -0.05 -2.41; B -2.26 1.38 1.01; B 0.90 -2.61 -0.75; B 1.31 -2.67 1.05; Ti -2.93 0.90 -1.18; Ti 1.71 0.24 2.84; Ti -1.59 -2.71 -1.32; Ti -2.69 -1.32 1.62; Ti 3.09 -1.36 0.56; B -1.49 -2.95 0.96; B -0.05 -3.54 0.52"}, "moving_most_across_the_top": "the guest", "at_the_end": {"neighbours": {"B": {"count": 1, "shortest_Å": 2.51, "mean_Å": 2.51}, "N": {"count": 5, "shortest_Å": 2.03, "mean_Å": 2.16}, "Ti": {"count": 5, "shortest_Å": 2.98, "mean_Å": 3.17}}, "charge_e": 2.04, "volume_Å³": 12.7, "moment_μB": 0.0}, "jump_Å": 1.66, "neighbours_left_behind": 5, "other_atoms_that_moved_over_1_Å": [], "band": [[0.0, 0.0], [0.3, 0.15], [0.7, 0.28], [0.8, 0.3], [0.9, 0.19], [1.3, 0.34], [1.6, 0.18], [1.7, 0.12]], "moved_with_spin": false, "rise_in_the_cell's_pressure_from_start_to_top_GPa": -1.05, "estimated_change_at_a_relaxed_volume_eV": {"barrier": 0.03}}}, {"hop": 4, "cell": 3, "between_sites_of": "Ti", "doubts": ["Some of these results are doubtful; see the notes after them."], "substitution_energy_eV": {"r²SCAN": 5.5, "PBEsol": 5.41, "RPBE": 5.16}, "activation_over_the_host's_own_atom_eV": {"r²SCAN": -1.44, "PBEsol": -1.37, "RPBE": -1.47}, "barrier_of_the_host's_own_atom_eV": {"r²SCAN": 1.06, "PBEsol": 1.11, "RPBE": 1.04}, "vacancy's_formation_energy_with_no_guest_eV": {"PBEsol": 3.96, "RPBE": 3.14}, "in_r²SCAN": {"with_no_vacancy": {"distance_from_the_site_Å": 0.2, "neighbours": {"B": {"count": 3, "shortest_Å": 2.41, "mean_Å": 2.5}, "N": {"count": 4, "shortest_Å": 2.15, "mean_Å": 2.29}, "Ti": {"count": 6, "shortest_Å": 2.64, "mean_Å": 2.94}}, "charge_e": 0.88, "volume_Å³": 15.8, "moment_μB": 0.0}, "at_the_start": {"neighbours": {"B": {"count": 2, "shortest_Å": 2.44, "mean_Å": 2.47}, "N": {"count": 2, "shortest_Å": 2.01, "mean_Å": 2.07}, "Ti": {"count": 3, "shortest_Å": 2.73, "mean_Å": 2.85}}, "charge_e": 0.99, "volume_Å³": 18.2, "moment_μB": 0.0, "atoms_near": "N -1.00 0.36 -1.71; N -0.98 0.41 1.85; B -0.67 -1.00 2.12; B 0.99 2.29 -0.25; N 2.25 1.43 -0.11; Ti 1.03 -2.32 0.99; N 2.44 -1.35 -0.05; Ti -1.03 2.24 1.37; B -0.93 -0.73 -2.67; Ti 1.82 -1.37 -1.93; N 0.84 2.56 -1.70; N 0.70 3.22 0.91; N -0.37 -3.43 0.04; N -3.46 -0.08 0.11; N -2.34 2.55 -0.51; B 2.02 -0.36 2.92; Ti -0.43 1.54 -3.21"}, "at_the_top": {"neighbours": {"B": {"count": 2, "shortest_Å": 2.32, "mean_Å": 2.5}, "N": {"count": 2, "shortest_Å": 1.98, "mean_Å": 2.05}, "Ti": {"count": 3, "shortest_Å": 2.67, "mean_Å": 2.94}}, "charge_e": 1.14, "volume_Å³": 18.0, "moment_μB": 0.0, "atoms_near": "N -0.68 0.95 -1.60; N -0.56 0.92 1.82; B -0.32 -0.48 2.25; Ti 1.41 -1.97 1.11; B -0.63 -0.15 -2.60; N 2.74 -0.88 0.10; Ti 2.13 -0.86 -1.81; N -0.04 -3.03 0.15; N 2.43 1.85 -0.04; N -3.12 0.41 0.18; B 1.40 2.84 -0.28; Ti -0.73 2.78 1.48; B 1.08 -3.13 -0.81; Ti -2.67 0.91 -1.97; Ti -2.62 0.57 2.25; N 1.04 -2.57 -2.16; Ti -1.28 -2.76 1.79; B -1.90 -1.23 -2.77"}, "moving_most_across_the_top": "the guest", "at_the_end": {"neighbours": {"B": {"count": 3, "shortest_Å": 2.41, "mean_Å": 2.54}, "N": {"count": 4, "shortest_Å": 2.19, "mean_Å": 2.33}, "Ti": {"count": 7, "shortest_Å": 2.98, "mean_Å": 3.18}}, "charge_e": 1.42, "volume_Å³": 14.7, "moment_μB": 0.0}, "jump_Å": 2.07, "neighbours_left_behind": 4, "other_atoms_that_moved_over_1_Å": [], "band": [[0.0, 0.0], [0.6, 0.11], [1.4, -0.34], [1.8, -0.74], [1.9, -1.09], [1.8, -1.36], [1.8, -1.05], [1.9, -0.85], [2.1, -0.92]], "band's_warnings": ["neb_end_point"], "moved_with_spin": false, "rise_in_the_cell's_pressure_from_start_to_top_GPa": -0.24, "estimated_change_at_a_relaxed_volume_eV": {"barrier": 0.02}}, "notes_on_the_results": {"doubts": ["Between its ends the band dips 0.4 eV below both, so the barrier isn't that of leaving the lowest state on the way."]}}], "run_times": ["r²SCAN relaxations and elastic bands in our DFT code, for a hop into a vacancy, 4 runs (119 atoms): 24 to 37 s each on one H200.", "searches for lower electronic states, and single points in r²SCAN, PBEsol and RPBE, in our DFT code, 6 runs (119 to 120 atoms): 26 to 88 s each on one H200.", "a search for paths on the learned potential PET-MAD-S 1.6, 4 runs (119 atoms): 462 to 729 s each on 4 vCPUs (AMD EPYC, Intel Xeon).", "r²SCAN relaxations and elastic bands in our DFT code, for a hop into a vacancy, 4 runs (119 atoms): 38 to 96 s each on one H100.", "searches for lower electronic states, and single points in r²SCAN, PBEsol and RPBE, in our DFT code, 9 runs (119 to 120 atoms): 30 to 99 s each on one H100.", "r²SCAN relaxations in our DFT code, of a guest on the host's site, 4 runs (120 atoms): 103 to 322 s each on 8 vCPUs (AMD EPYC, Intel Xeon).", "r²SCAN relaxation of an element's crystal in our DFT code, 2 runs (2 atoms): 12 to 33 s each on 8 vCPUs (AMD EPYC).", "PBEsol relaxation of an element's crystal in our DFT code, 2 runs (2 atoms): 8 to 26 s each on 8 vCPUs (AMD EPYC).", "RPBE relaxation of an element's crystal in our DFT code, 2 runs (2 atoms): 8 to 28 s each on 8 vCPUs (AMD EPYC)."]}